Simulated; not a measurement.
{"series": "Competing phases: rutile TiO₂ with 1 M for Ti in 16 formula units, stress-free", "what_changes": "M", "about": "These values are gathered from the members' own records, and the series may have further members that aren't given here. A pair of members is compared in the methods that have both. The methods disagree on it if two put it in opposite orders, each by more than any stated margin, and it's otherwise too close to tell if one is within that margin. Signs are counted likewise. A percentage is null where the mean size is within the margin. Agreement between methods doesn't show that they're right.", "quantities": [{"quantity": "the anatase phase's energy over the rutile one's, in meV per formula unit", "methods_and_checks": ["DFT in VASP at 0 K, in small ordered cells, from structures that the learned potential PET-MAD proposed. Each functional has its own relaxations, but for HSE06, which is on the r²SCAN+rVV10 structures. Of the checks against measurements that bear on such cells, r²SCAN+rVV10 passed none and missed 1, as the members' records say. A doped cell is one arrangement in one shape of cell, either of which can decide the sign of a change. Every method here puts undoped anatase, brookite and α-PbO₂-type TiO₂ below rutile, though all three are measured to lie above it."], "members": [{"member": "C", "r²SCAN+rVV10": 21.6, "PBEsol": -33.1, "LDA": -4.3, "HSE06": -58.9}, {"member": "Ce", "r²SCAN+rVV10": 10.8, "PBEsol": -51.7, "LDA": -21.1, "HSE06": -83.8}, {"member": "Ge", "r²SCAN+rVV10": 9.5, "PBEsol": -50.0, "LDA": -21.3, "HSE06": -77.8}, {"member": "Hf", "r²SCAN+rVV10": -2.2, "PBEsol": -62.1, "LDA": -33.6, "HSE06": -93.7}, {"member": "Si", "r²SCAN+rVV10": 5.7, "PBEsol": -51.5, "LDA": -23.2, "HSE06": -80.5}, {"member": "Sn", "r²SCAN+rVV10": 13.9, "PBEsol": -47.3, "LDA": -17.8, "HSE06": -77.4}, {"member": "Te", "r²SCAN+rVV10": 26.0, "PBEsol": -35.5, "LDA": -5.1, "HSE06": -66.0}, {"member": "Zr", "r²SCAN+rVV10": -3.5, "PBEsol": -63.4, "LDA": -34.6, "HSE06": -95.0}], "agreement": {"margin": 1.5, "all methods": {"on_each_member's_sign": {"agree": 2, "disagree": 6}, "on_each_pair's_order": {"agree": 22, "disagree": 2, "too_close_to_tell": 4}}, "PBEsol against r²SCAN+rVV10": {"on_each_member's_sign": {"agree": 2, "disagree": 6}, "on_each_pair's_order": {"agree": 23, "disagree": 1, "too_close_to_tell": 4}, "mean_difference": -59.5, "mean_absolute_difference_as_percent_of_the_mean_size": 511.2, "mean_absolute_difference_in_changes_between_members_as_percent_of_their_mean_size": 23.1}, "LDA against r²SCAN+rVV10": {"on_each_member's_sign": {"agree": 2, "disagree": 6}, "on_each_pair's_order": {"agree": 25, "disagree": 0, "too_close_to_tell": 3}, "mean_difference": -30.4, "mean_absolute_difference_as_percent_of_the_mean_size": 260.5, "mean_absolute_difference_in_changes_between_members_as_percent_of_their_mean_size": 16.4}, "HSE06 against r²SCAN+rVV10": {"on_each_member's_sign": {"agree": 2, "disagree": 6}, "on_each_pair's_order": {"agree": 23, "disagree": 2, "too_close_to_tell": 3}, "mean_difference": -89.4, "mean_absolute_difference_as_percent_of_the_mean_size": 767.1, "mean_absolute_difference_in_changes_between_members_as_percent_of_their_mean_size": 40.0}}}, {"quantity": "the α-PbO₂-type phase's energy over the rutile one's, in meV per formula unit", "methods_and_checks": ["DFT in VASP at 0 K, in small ordered cells, from structures that the learned potential PET-MAD proposed. Each functional has its own relaxations, but for HSE06, which is on the r²SCAN+rVV10 structures. Of the checks against measurements that bear on such cells, r²SCAN+rVV10 passed none and missed 1, as the members' records say. A doped cell is one arrangement in one shape of cell, either of which can decide the sign of a change. Every method here puts undoped anatase, brookite and α-PbO₂-type TiO₂ below rutile, though all three are measured to lie above it."], "members": [{"member": "C", "r²SCAN+rVV10": -9.1, "PBEsol": -5.3, "LDA": -13.2, "HSE06": 9.1}, {"member": "Ce", "r²SCAN+rVV10": -50.2, "PBEsol": -42.0, "LDA": -50.8, "HSE06": -31.2}, {"member": "Ge", "r²SCAN+rVV10": -22.5, "PBEsol": -18.5, "LDA": -25.8, "HSE06": -1.5}, {"member": "Hf", "r²SCAN+rVV10": -33.6, "PBEsol": -29.3, "LDA": -35.8, "HSE06": -16.1}, {"member": "Si", "r²SCAN+rVV10": -20.1, "PBEsol": -15.6, "LDA": -23.3, "HSE06": 0.9}, {"member": "Sn", "r²SCAN+rVV10": -29.5, "PBEsol": -25.8, "LDA": -32.2, "HSE06": -11.3}, {"member": "Te", "r²SCAN+rVV10": -26.7, "PBEsol": -22.5, "LDA": -28.5, "HSE06": -11.3}, {"member": "Zr", "r²SCAN+rVV10": -36.4, "PBEsol": -31.3, "LDA": -38.0, "HSE06": -18.2}], "agreement": {"margin": 1.5, "all methods": {"on_each_member's_sign": {"agree": 5, "disagree": 1, "too_close_to_tell": 2}, "on_each_pair's_order": {"agree": 27, "disagree": 0, "too_close_to_tell": 1}}, "PBEsol against r²SCAN+rVV10": {"on_each_member's_sign": {"agree": 8, "disagree": 0}, "on_each_pair's_order": {"agree": 28, "disagree": 0}, "mean_difference": 4.73, "mean_absolute_difference_as_percent_of_the_mean_size": 16.6, "mean_absolute_difference_in_changes_between_members_as_percent_of_their_mean_size": 9.8}, "LDA against r²SCAN+rVV10": {"on_each_member's_sign": {"agree": 8, "disagree": 0}, "on_each_pair's_order": {"agree": 28, "disagree": 0}, "mean_difference": -2.44, "mean_absolute_difference_as_percent_of_the_mean_size": 8.5, "mean_absolute_difference_in_changes_between_members_as_percent_of_their_mean_size": 9.3}, "HSE06 against r²SCAN+rVV10": {"on_each_member's_sign": {"agree": 5, "disagree": 1, "too_close_to_tell": 2}, "on_each_pair's_order": {"agree": 27, "disagree": 0, "too_close_to_tell": 1}, "mean_difference": 18.6, "mean_absolute_difference_as_percent_of_the_mean_size": 65.1, "mean_absolute_difference_in_changes_between_members_as_percent_of_their_mean_size": 14.6}}}, {"quantity": "the brookite phase's energy over the rutile one's, in meV per formula unit", "methods_and_checks": ["DFT in VASP at 0 K, in small ordered cells, from structures that the learned potential PET-MAD proposed. Each functional has its own relaxations, but for HSE06, which is on the r²SCAN+rVV10 structures. Of the checks against measurements that bear on such cells, r²SCAN+rVV10 passed none and missed 1, as the members' records say. A doped cell is one arrangement in one shape of cell, either of which can decide the sign of a change. Every method here puts undoped anatase, brookite and α-PbO₂-type TiO₂ below rutile, though all three are measured to lie above it."], "members": [{"member": "Ce", "r²SCAN+rVV10": -27.2, "PBEsol": -51.6, "LDA": -43.3, "HSE06": -54.3}, {"member": "Ge", "r²SCAN+rVV10": -5.1, "PBEsol": -30.5, "LDA": -20.8, "HSE06": -29.0}, {"member": "Hf", "r²SCAN+rVV10": -16.7, "PBEsol": -42.9, "LDA": -33.0, "HSE06": -44.6}, {"member": "Si", "r²SCAN+rVV10": -10.1, "PBEsol": -34.5, "LDA": -25.4, "HSE06": -33.6}, {"member": "Sn", "r²SCAN+rVV10": -4.5, "PBEsol": -30.8, "LDA": -20.4, "HSE06": -31.5}, {"member": "Te", "r²SCAN+rVV10": -12.3, "PBEsol": -34.5, "LDA": -23.2, "HSE06": -45.4}, {"member": "Zr", "r²SCAN+rVV10": -18.8, "PBEsol": -44.6, "LDA": -34.6, "HSE06": -46.3}], "agreement": {"margin": 1.5, "all methods": {"on_each_member's_sign": {"agree": 7, "disagree": 0}, "on_each_pair's_order": {"agree": 17, "disagree": 1, "too_close_to_tell": 3}}, "PBEsol against r²SCAN+rVV10": {"on_each_member's_sign": {"agree": 7, "disagree": 0}, "on_each_pair's_order": {"agree": 19, "disagree": 0, "too_close_to_tell": 2}, "mean_difference": -25.0, "mean_absolute_difference_as_percent_of_the_mean_size": 184.5, "mean_absolute_difference_in_changes_between_members_as_percent_of_their_mean_size": 16.9}, "LDA against r²SCAN+rVV10": {"on_each_member's_sign": {"agree": 7, "disagree": 0}, "on_each_pair's_order": {"agree": 19, "disagree": 1, "too_close_to_tell": 1}, "mean_difference": -15.1, "mean_absolute_difference_as_percent_of_the_mean_size": 111.9, "mean_absolute_difference_in_changes_between_members_as_percent_of_their_mean_size": 17.6}, "HSE06 against r²SCAN+rVV10": {"on_each_member's_sign": {"agree": 7, "disagree": 0}, "on_each_pair's_order": {"agree": 18, "disagree": 0, "too_close_to_tell": 3}, "mean_difference": -27.1, "mean_absolute_difference_as_percent_of_the_mean_size": 200.6, "mean_absolute_difference_in_changes_between_members_as_percent_of_their_mean_size": 36.5}}}, {"quantity": "its energy over the compounds into which it could split, in meV per formula unit", "methods_and_checks": ["DFT in VASP at 0 K, in small ordered cells, from structures that the learned potential PET-MAD proposed. Each functional has its own relaxations, but for HSE06, which is on the r²SCAN+rVV10 structures. For such cells it has no check against measurements. A doped cell is one arrangement in one shape of cell, either of which can decide the sign of a change."], "members": [{"member": "Ge", "r²SCAN+rVV10": 11.7, "PBEsol": 9.6, "LDA": 11.3, "HSE06": 10.9}, {"member": "Sn", "r²SCAN+rVV10": 20.3, "PBEsol": 21.5, "LDA": 23.2, "HSE06": 21.1}], "agreement": {"margin": 1.5, "all methods": {"on_each_member's_sign": {"agree": 2, "disagree": 0}, "on_each_pair's_order": {"agree": 1, "disagree": 0}}, "PBEsol against r²SCAN+rVV10": {"on_each_member's_sign": {"agree": 2, "disagree": 0}, "on_each_pair's_order": {"agree": 1, "disagree": 0}, "mean_difference": -0.45, "mean_absolute_difference_as_percent_of_the_mean_size": 10.3, "mean_absolute_difference_in_changes_between_members_as_percent_of_their_mean_size": 38.4}, "LDA against r²SCAN+rVV10": {"on_each_member's_sign": {"agree": 2, "disagree": 0}, "on_each_pair's_order": {"agree": 1, "disagree": 0}, "mean_difference": 1.25, "mean_absolute_difference_as_percent_of_the_mean_size": 10.3, "mean_absolute_difference_in_changes_between_members_as_percent_of_their_mean_size": 38.4}, "HSE06 against r²SCAN+rVV10": {"on_each_member's_sign": {"agree": 2, "disagree": 0}, "on_each_pair's_order": {"agree": 1, "disagree": 0}, "mean_difference": 0.0, "mean_absolute_difference_as_percent_of_the_mean_size": 5.0, "mean_absolute_difference_in_changes_between_members_as_percent_of_their_mean_size": 18.6}}}]}